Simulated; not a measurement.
{"formula": "Ca2Hf7O16", "space_group": "R-3", "property": "point defect", "of": {"defect": "Al on Hf's site", "site": ["Hf", "18f", 0.0016, 0.3725, 0.8859]}, "method": {"name": "r²SCAN supercell at one k-point, searched from several starting structures in PBEsol, relaxed in VASP, given its energies by single points in our DFT code, corrected for its size, and set against HSE06's band edges", "program": "VASP 6.6.1 for the supercells' structures, with our DFT code for their energies, our DFT code for the band edges and the permittivity, and pydefect 0.10.1 for the correction", "known_error": "Twenty-four acceptors' levels were 0.26 eV from measured ones on average, and mostly too deep, and localised holes were up to 0.8 eV too deep; formation energies were 0.5 eV off for Schottky and Frenkel pairs, nearly all in halides, and a like calculation of neutral oxygen vacancies was 0.8 eV off. All those tests but the oxygen vacancies' had VASP's energies for the supercells, and not our DFT code's. The cells weren't relaxed again in our DFT code, which would usually change the energies only slightly. A capture's relaxation and emission peak are more sensitive to that."}, "notes": ["Charges from +1 to −1 were calculated, in a supercell of 75 atoms whose images lie 9.5 Å apart. There, at one mean-value k-point, away from Γ, VASP relaxed eleven defect structures with PBEsol, and then, with r²SCAN, the best at each charge that the defect held. A relaxation stops, often at its first step in the second functional, once it is predicted to gain under 4 meV more in the first or 8 meV in the second, and that gain is counted. One that runs out of steps may have up to 50 meV left. The size correction (after Kumagai and Oba) uses a static permittivity of 18.3 to 18.9 by axis. Of two sites it is on the one that is lowest at a charge of −1, by 0.77 eV in PBEsol. Its other charges were started only there, and on another site its levels may differ.", "This Al has no valence electron left to give once the defect's charge is −1, so at +1 the further holes are on the host's atoms. Only the nearest neighbours are listed, so longer bonds may be left out. HSE06 often makes so wide a gap too narrow, by a few tenths of an eV or, in the widest, by over 2 eV, so levels may lie further from one edge or both than is given, and one just inside the true gap may be missed. The edges' error also passes into the formation energies of charged states, and of those with a shallow or localised carrier.", "The remaining notes are on the crystal's structure and ground state.", "The gap in r²SCAN is typically 20 to 30% too narrow, by our tests."], "structure": {"cell": {"a": 6.327, "c": 26.355}, "sites": [["Ca", "6c", 0, 0, 0.3333], ["Hf", "3a", 0, 0, 0], ["Hf", "18f", 0.0016, 0.3725, 0.8859], ["O", "6c", 0, 0, 0.238], ["O", "6c", 0, 0, 0.4263], ["O", "18f", 0.0076, 0.2882, 0.9596], ["O", "18f", 0.0135, 0.2876, 0.1361]], "relaxed_in": "r²SCAN", "starting_structure": "a calculated one from the Materials Project"}, "values": {"host_band_gap_eV": 5.98, "stable_charges": [1, 0, -1], "transition_levels": [{"charges": "+1/0", "above_valence_band_eV": null, "below_conduction_band_eV": null}, {"charges": "0/-1", "above_valence_band_eV": 1.25, "below_conduction_band_eV": 4.72, "kind": "hole localised at the defect"}], "formation_energy_with_fermi_level_at_valence_band_top_eV": {"+1": null, "0": 1.79, "-1": 3.04}, "formation_energy_with_fermi_level_in_mid_gap_eV": 0.06, "growth_for_these_energies": {"favours_the_defect": "most", "chemical_potentials_from_elements_at_0_K_eV": {"Al": -6.71, "Hf": -9.21}, "in_equilibrium_with": ["O₂ gas at 1000 K and 1 bar", "solid HfO₂ from the Materials Project", "solid CaHfO₃ from the Materials Project", "solid Ca₂Al₂Hf₂O₉ (structure by analogy)"]}, "unpaired_electrons": {"+1": null, "0": 1, "-1": 0}, "capture_of_a_carrier": {"charge_before": 0, "captures": "electron", "zero_phonon_line_eV": 4.72, "relaxation_energy_eV": 1.33, "mean_phonon_energy_meV": 55, "huang_rhys_factor": 24.2, "classical_barrier_to_nonradiative_capture_eV": 2.17, "emission_peak_if_radiative_eV": 3.4, "emission_width_at_300_K_eV": 0.72}}, "ground_state": {"method": "r²SCAN", "program": "our DFT code", "energy_above_hull_meV_per_atom": 3, "magnetic_order": "none"}, "notes_on_the_results": {"notes": ["Aligned by the mean electrostatic potential, HSE06's valence-band top lies 0.70 eV below r²SCAN's, and its conduction-band bottom 0.42 eV above r²SCAN's, whose gap is 4.86 eV with the supercell's settings. These values leave out spin–orbit coupling, which hardly changes the ground state's gap. Unless it is said below, a deep level stays put while those edges move, so its depth changes by that edge's shift.", "The formation energies and levels are from single points in our DFT code with r²SCAN, at the same k-point, on the structures that VASP relaxed: the perfect cell's and the defect's at charges of +1, 0 and −1, and also as the trapped hole distorts it. The elements' energies are our DFT code's too, as the chemical potentials are. The structures, the spins, the orbitals that decide which states count and the relaxation that follows a capture are VASP's. So are r²SCAN's own gap and band edges above, and the energy by which the perfect crystal traps a carrier, which therefore compares only roughly with the energies here.", "The level (+1/0) isn't settled, since if the localised hole comes out too deep, it comes out too near the valence band. At the level (0/−1) the hole is localised on a single O (one with 1 Al, 2 Ca and 1 Hf neighbours). Its energy is taken from the orbital that it empties, in the distorted cell with that orbital filled, since r²SCAN would spread it out, and moves with the valence-band top from r²SCAN to HSE06.", "At a charge of −1, it has 6 O at 1.86 to 2.06 Å, where Hf had 7 O at 2.02 to 2.27 Å (of which 1 O is now 3.10 Å away), and lies 0.3 Å off the site. At a charge of +1, it has 6 O at 1.82 to 2.04 Å, where Hf had 7 O at 2.02 to 2.27 Å (of which 1 O is now 3.04 Å away), and lies 0.5 Å off the site, and one O atom has moved 1.0 Å off its site, and two O have formed a bond of 1.53 Å. At a charge of 0 the defect has the localised hole. 77% of its orbital is on one O. The O's bond to Al, of 1.86 Å, lengthens by 0.03 Å, its bond to Hf, of 2.04 Å, lengthens by 0.18 Å, and its 2 bonds to Ca, of 2.52 to 2.64 Å, lengthen by between 0.18 and 0.31 Å.", "These energies put the crystal 3 meV per atom above its competing phases of other formulas, which is within the functional's error, so it is taken as level with them, which narrows the chemical potentials' range or fixes them.", "At a charge of 0 the defect can capture an electron from the conduction-band bottom, which frees 4.72 eV. The atoms then move, by 3.0 amu^½ Å in mass-weighted distance, and give 1.33 eV to phonons, so the emission peaks at 3.40 eV. Of that relaxation, 0.39 eV is the correction for the cell's size, mostly for the ions' polarisation beyond it. The motion and its forces are only those within the cell. By the forces that set off that motion, the phonons' mean energy is 55 meV, and so the Huang–Rhys factor is 24. That makes the band 0.64 eV wide at half its height in the cold, and 0.72 eV at 300 K. The two states' parabolas cross 2.2 eV up, which is the classical barrier to capture without light. Any error in HSE06's gap passes into these energies. Stiff modes rule the phonons' mean energy, so the Huang–Rhys factor is a lower bound. The electron is taken from its band's edge, though by this method it first traps itself in this crystal, by perhaps 1.08 eV, which would lower the zero-phonon line by as much. In our tests in GaN, this method's emission peaks were 0.15 to 0.9 eV too low.", "By this method a hole also traps itself in the perfect crystal, by 0.66 eV, so no more than the rest of its depth binds it to the defect.", "O₂ is taken as no richer than at 1000 K and 1 bar, and all else is at 0 K. With the Fermi level less than 2.93 eV below the conduction-band bottom its energy is below zero, so it would form until it had pushed the Fermi level back.", "With two or more holes, this defect may have a lower structure than the search found, since two O atoms can then bond, and not every pair was tried. So the values that this is likeliest to change aren't given, and the others are for the structures that were found."]}, "run_times": {"this_property": ["Our DFT code, r²SCAN single point, 6 runs: from 12 s (25 atoms, 32 k-points) to 86 s (75 atoms, 1 k-point, spin-polarised) on 4 vCPUs (Intel Xeon), summing to 5.3 min.", "Our DFT code, HSE06 single point with band energies (25 atoms, 25 k-points, bands at 2 k-points): 86 s on 16 vCPUs (AMD EPYC).", "Our DFT code, r²SCAN single point with band energies (25 atoms, 81 k-points, bands at 4 k-points): 24 s on 4 vCPUs (Intel Xeon 6975P-C).", "Our DFT code, r²SCAN DFPT Γ-point phonons, permittivity and Born charges with their ground state (25 atoms, 32 k-points, further k-points of its own for the field's response): 3.0 min on 4 vCPUs (AMD EPYC 9R45).", "pydefect, finite-size charge corrections, 22 runs: 2 to 3 s each on 4 vCPUs (AMD EPYC), summing to 49 s.", "Our DFT code, r²SCAN single point with band energies (25 atoms, 81 k-points, bands at 13 k-points): 38 s on 4 vCPUs (Intel Xeon).", "Its runs, timed or not, include those on the perfect crystal, and any on an element, but not those behind its hull of competing phases."]}}